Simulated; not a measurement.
{"material": "amorphous Ge₁₆Se₅₇S₂₇", "nominal_atomic_percent": {"Ge": 16.0, "S": 27.0, "Se": 57.0}, "how_its_cells_were_made": "A learned potential (a NEP) cooled 6 melts of about 100 atoms (starting temperature 1200 K) at 0.7 K/ps, under 0.3 GPa, and another, PET-MAD, annealed them. VASP, in r²SCAN+rVV10 without spin, then relaxed each glass's atoms and volume at 0 K. The melts were cooled under a load, which was chosen to bring six trial glasses near their measured densities. So fast a quench leaves more disorder than a real glass has, and the composition may really crystallise or unmix.", "cell": "Number 4 of 6. One cell's values scatter about the glass's.", "atoms_in_the_cell": {"Ge": 16, "S": 27, "Se": 57}, "structure": {"method": "A learned potential's quench, last relaxed in r²SCAN+rVV10 by our DFT code.", "cubic_cell_side_angstrom": 14.345, "positions_angstrom": {"Ge": [[13.09, 5.84, 3.68], [11.15, 2.1, 0.07], [13.2, 10.18, 13.46], [9.31, 9.72, 3.44], [11.24, 4.09, 11.79], [12.98, 7.07, 11.99], [1.04, 13.97, 2.39], [12.58, 9.13, 4.65], [10.12, 11.27, 14.31], [14.21, 9.84, 10.09], [6.09, 1.37, 13.1], [8.26, 13.1, 9.0], [0.6, 0.77, 5.02], [7.83, 11.15, 6.24], [7.97, 7.73, 6.06], [4.62, 4.3, 14.14]], "S": [[12.71, 7.88, 2.83], [8.17, 5.83, 7.17], [10.41, 5.57, 10.38], [1.6, 2.67, 8.68], [4.53, 2.83, 12.42], [13.71, 13.63, 3.87], [11.07, 10.74, 4.36], [13.62, 8.04, 13.88], [4.01, 4.84, 7.98], [13.27, 11.01, 1.18], [2.22, 6.44, 12.57], [5.04, 1.26, 4.96], [6.79, 11.39, 9.3], [2.03, 1.35, 3.42], [11.18, 10.41, 12.55], [6.32, 5.7, 13.77], [1.65, 10.03, 8.72], [9.93, 3.77, 13.6], [8.93, 13.0, 6.86], [8.94, 9.42, 7.13], [3.63, 2.86, 8.28], [7.59, 11.05, 4.02], [10.06, 12.9, 10.37], [14.23, 7.6, 10.22], [13.27, 6.04, 5.93], [2.49, 8.45, 12.84], [5.12, 13.62, 4.41]], "Se": [[4.22, 5.77, 9.98], [9.37, 9.34, 1.11], [7.17, 0.87, 9.5], [11.87, 7.68, 6.43], [1.87, 0.43, 11.61], [13.41, 4.8, 12.44], [11.38, 4.58, 2.63], [2.65, 12.23, 2.16], [2.54, 5.39, 0.14], [5.62, 5.61, 5.05], [2.03, 1.28, 13.78], [0.02, 0.37, 0.38], [4.55, 13.6, 2.24], [2.42, 11.98, 9.37], [10.65, 7.42, 11.61], [2.13, 4.84, 4.95], [12.18, 10.32, 8.89], [0.91, 13.55, 8.52], [7.06, 1.85, 5.64], [11.7, 12.64, 1.11], [7.62, 8.57, 12.2], [10.23, 5.03, 6.79], [7.99, 1.54, 11.61], [0.26, 10.29, 5.09], [9.96, 1.08, 3.42], [9.62, 0.53, 1.14], [6.85, 2.0, 0.95], [5.84, 10.16, 12.33], [8.48, 12.46, 13.12], [8.89, 7.44, 3.91], [12.75, 2.78, 1.7], [5.62, 7.73, 6.21], [5.67, 8.71, 1.02], [0.34, 11.24, 11.95], [11.24, 1.99, 10.71], [11.84, 12.63, 9.09], [2.09, 8.69, 2.32], [4.36, 9.42, 2.74], [3.87, 5.86, 3.59], [5.74, 11.36, 7.36], [12.94, 1.82, 7.74], [12.22, 0.95, 12.6], [2.1, 14.08, 6.52], [4.0, 9.19, 11.35], [6.7, 12.64, 0.41], [1.59, 8.43, 4.58], [0.69, 4.56, 3.13], [6.56, 6.51, 1.46], [7.42, 7.66, 10.07], [1.19, 2.61, 10.8], [13.77, 2.69, 5.71], [6.5, 5.52, 10.45], [5.16, 13.47, 13.21], [8.47, 2.8, 4.0], [9.56, 3.12, 8.07], [4.86, 2.99, 1.74], [10.71, 1.37, 7.08]]}}, "density": {"method": "The volume that VASP's r²SCAN+rVV10 gave after the learned potential's quench.", "known_error": "It was about 4% under the measured density in 32 chalcogenide glasses and films.", "g_per_cm3": 3.67}, "thermal_conductivity": {"method": "Calculated by the harmonic theory of Allen and Feldman, in r²SCAN+rVV10 without spin, by our plane-wave PAW DFT code. That relaxed the cell's atoms again at its volume, to 0.003 eV/Å, and found its force constants by perturbation theory, at 300 eV and Γ. They were interpolated to 4×4×4 wavevectors, with the long-ranged forces of the Born charges. A mode's diffusivity sums its couplings to the others by the heat flux, and we gave that sum's delta function a Gaussian's standard deviation of 0.44 meV, which is four spacings of the lower half of the modes. The modes have Bose–Einstein statistics, and the structure is frozen at every temperature. Anharmonicity, the long free paths of sound waves, any electrons' heat and a film's interfaces are left out.", "known_error": "It usually reads low, and it failed its check on changes. For about 35 chalcogenide glasses and films at room temperature, it gave a median of about 0.75 of the measured value, and 0.6 to 1.15 for eight in ten. Most bulk selenides read about 0.7, as did Ge₂Sb₂Te₅, the best-measured film, while one laboratory's films and two Te-rich glasses mostly read high. It followed the changes among bulk Ge–Ga–Se glasses, but among like tellurides it did worse than assuming none. Other temperatures are unchecked, and many such glasses soften or crystallise below 600 K.", "at_300_k_w_per_m_k": 0.14, "along_x_y_and_z_at_300_k_w_per_m_k": [0.143, 0.148, 0.131], "by_temperature_w_per_m_k": {"100 K": 0.128, "150 K": 0.135, "200 K": 0.138, "250 K": 0.14, "300 K": 0.14, "400 K": 0.141, "500 K": 0.142, "600 K": 0.142}}, "dielectric_response": {"method": "Perturbation theory in r²SCAN+rVV10 by our DFT code, on one shifted k-point, with the ions' part from the harmonic modes at Γ. One soft mode can dominate that part in a cell.", "known_error": "These weren't checked against measurements, and defect levels in a quenched cell's gap can inflate them. In 99 chalcogenide cells the electronic constant was a median 6% above that of a method in VASP, and the static one 9%.", "electronic_dielectric_constant": 6.08, "static_dielectric_constant": 7.76, "mean_born_charges_e": {"Ge": 2.48, "S": -0.98, "Se": -0.23}}, "run_times": ["r²SCAN+rVV10 relaxation, perturbation theory with a field and Allen–Feldman sums in our DFT code (100 atoms): 960 s on 16 vCPUs (AMD EPYC)."]}